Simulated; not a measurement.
{"formula": "La2AgIn2", "space_group": "C2/m", "property": "optical response and colour of a metal", "method": {"name": "r²SCAN", "program": "dft", "known_error": "In our tests on 21 metals, its reflectance near 633 nm missed the measured one by 4 percentage points in the median, but by 19 to 28 in copper, TiN and AuAl₂, and in an earlier test by 38 in VN."}, "notes": ["The spectrum is that of independent particles, without local fields or spin–orbit coupling. The free electrons' damping isn't calculated, but taken as 0.1 eV. The transitions between bands are smeared by 0.1 eV, and their lifetimes, which would smooth peaks and dips, are left out.", "A reflectance is a flat surface's at normal incidence, and the colour is that of its mirror reflection in daylight. They and ε are means over polarisations. The film is free-standing and has that mean ε, and the sunlight is AM1.5G. The sphere is far smaller than the wavelength, and a value for a range is a mean over photon energy.", "r²SCAN puts the filled d bands of Ag too high, so any transitions from them begin too low, in a true metal by some tenths of an eV. r²SCAN misplaces the f levels of La, so the transitions from or to them are unreliable.", "The lowest plasmon is taken as the first energy at which ε₁ rises through zero with an ε₂ under 2, or under 5 if that zero is sharp. The strongest peak of energy loss can lie far higher. Over 8 eV ε₁ often grazes zero, so the plasmon can be many eV wide, and another zero could have counted. Its energy hasn't been tested against measurement."], "caution": "The crystal's structure or ground state is in some doubt; see the notes after the results.", "structure": {"cell": {"a": 11.443, "b": 4.883, "c": 11.726, "beta": 117.27}, "sites": [["La", "4i", 0.0224, 0, 0.3346], ["La", "4i", 0.181, 0, 0.1077], ["Ag", "4i", 0.2743, 0, 0.6551], ["In", "4i", 0.3579, 0, 0.4351], ["In", "4i", 0.4757, 0, 0.1155]], "relaxed_in": "r²SCAN", "starting_structure": "a calculated one from the Alexandria database"}, "values": {"unscreened_plasma_energy_of_free_electrons_eV": 2.33, "least_unscreened_plasma_energy_over_polarisations_eV": 1.88, "polarisation_of_plasmon_and_onset": "in the direction in which the crystal conducts best", "lowest_plasmon_eV": 11.39, "interband_onset_eV": null, "reflectance_percent": {"450 nm": 45, "550 nm": 53, "633 nm": 53, "650 nm": 53}, "permittivity_at_633_nm": {"ε1": -1.1, "ε2": 18}, "interband_ε2": {"0.5 eV": 54, "0.75 eV": 40, "1 eV": 28, "1.25 eV": 24, "1.5 eV": 20, "2 eV": 18, "3 eV": 8.2, "5 eV": 7.3}, "plasmonic_quality_−ε1/ε2_at_633_nm": 0.06, "colour_CIELAB": {"L*": 78, "a*": -3, "b*": 7, "C*": 8}, "sunlight_absorbed_by_an_opaque_piece_percent": 46, "daylight_through_a_10_nm_film_percent": 29, "width_of_hyperbolic_range_eV": 0.0, "absorption_of_a_small_sphere_in_water_um2_per_um3": {"400 to 700 nm": 22, "700 to 1350 nm": 6.3}, "mean_interband_ε2_from_800_to_2500_nm": 32}, "ground_state": {"method": "r²SCAN", "program": "dft", "energy_above_hull_meV_per_atom": 35, "magnetic_order": "none"}, "notes_on_the_results": {"notes": ["The free electrons' plasma energy is 2.33 eV (2.8 along b, 2.2 at 30° from c and 1.9 at 57° from a). The plasmon is given for light polarised in the direction in which the crystal conducts best. That polarisation's ε₁ first rises through zero at 1.06 eV, but with an ε₂ of 21 that is too damped to count as a plasmon. The lowest zero that is sharp, or has little loss, is the plasmon at 11.39 eV.", "Up to 8 eV, the mean ε₂ of the transitions between bands has a local peak of 10 at 3.8 eV. For light polarised in the direction in which the crystal conducts best, the ε₂ of the transitions between bands is already over 1 at 0.3 eV, the lowest energy that is looked at, so no onset is given. A clear window, in which it stays under 1 just above the plasmon, is looked for only where the plasmon lies under 5 eV.", "At 633 nm, by axis, ε is −4.4 + 18i at 4° from a, 0.19 + 18i along b and 0.91 + 18i nearly perpendicular to the ab plane. Depending on the polarisation, the reflectance runs from 51 to 57%, a contrast of 6 points.", "The absorption of a small sphere of it in water has no strong, clear peak between 0.5 and 5 eV, but rises to 70 μm² per μm³ by 5 eV. The sphere's plasmon needs ε₁ near −3.5 and a small ε₂.", "From 0.3 eV, the lowest energy that is looked at, to 2.04 eV, ε₁ is negative for one polarisation and positive for another, and that is the widest of several such stretches. But to count as hyperbolic it has to be larger in size than ε₂ in both, and no such range is 0.05 eV wide. Within that stretch it comes nearest at 0.44 eV, where ε is −22 + 51i along b and 19 + 73i at 37° from a.", "The remaining notes are on the crystal's structure and ground state.", "The crystal's relaxation moved far from the starting structure."]}, "run_times": {"this_property": ["r²SCAN single point with independent-particle optics (10 atoms, 240 k-points, 120-point k-mesh for the optics, 195 bands, k·p interpolation between the k-points): 2.3 min on 16 vCPUs (Intel Xeon)."]}}